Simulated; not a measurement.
{"formula": "AgZnPdF6", "space_group": "C2/c", "property": "magnetic ordering temperature, exchange couplings and magnons", "method": {"name": "r²SCAN fit to collinear orders' energies, with a classical Monte Carlo", "program": "The DFT code and UppASD 6.0.2", "known_error": "On insulators in our tests, it came within a quarter of the measured ordering temperature for 8 of 17, and was mostly too high."}, "notes": ["These values belong to the calculated collinear order, which may well not be the real one, and another order would have others.", "The couplings are from the energies of collinear orders, with the relaxed crystal held. 15 runs were made, in cells of up to 72 atoms. The k-meshes have 24 to 54 points.", "The model leaves out anisotropy, which can hold a collinear order against a small gain.", "The Curie–Weiss temperature is much rougher than an ordering temperature, and can have the wrong sign where couplings compete.", "A coupling's neighbours are the number of such pairs that an atom of its first site has, on average.", "With the same couplings, quantum spins S would have mean-field and Curie–Weiss temperatures (S + 1)/S times as large as these classical ones.", "The remaining notes are on the crystal's structure and ground state.", "r²SCAN can choose the wrong magnetic order, or give one to a crystal that really has none."], "caution": "Some of these results are doubtful; see the notes after them.", "structure": {"cell": {"a": 5.498, "b": 9.176, "c": 10.044, "beta": 90.02}, "sites": [["Ag", "4a", 0, 0, 0], ["Zn", "4e", 0, 0.3248, 0.25], ["Pd", "4e", 0, 0.6627, 0.25], ["F", "8f", 0.1415, 0.4999, 0.6459], ["F", "8f", 0.1628, 0.1802, 0.1351], ["F", "8f", 0.1712, 0.1839, 0.646]], "relaxed_in": "r²SCAN", "starting_structure": "a calculated one from the Alexandria database"}, "values": {"neel_temperature_K": null, "mean_field_temperature_K": null, "curie_weiss_temperature_K": 1.3, "model_keeps_the_order": false, "magnon_bandwidth_meV": null, "mean_spins_with_what_they_induce_μB": {"Pd": 1.0}, "chief_couplings": [{"pair": "Pd–Pd", "distance_Å": 5.35, "neighbours": 4, "spins": "opposed", "J_meV": 0.18}, {"pair": "Pd–Pd", "distance_Å": 5.5, "neighbours": 2, "spins": "parallel", "J_meV": -0.49}, {"pair": "Pd–Pd", "distance_Å": 5.84, "neighbours": 2, "spins": "parallel", "J_meV": -0.12}, {"pair": "Pd–Pd", "distance_Å": 5.94, "neighbours": 2, "spins": "opposed", "J_meV": 0.35}, {"pair": "Pd–Pd", "distance_Å": 5.94, "neighbours": 2, "spins": "opposed", "J_meV": 0.04}, {"pair": "Pd–Pd", "distance_Å": 7.97, "neighbours": 2, "spins": "parallel", "J_meV": 0.18}, {"pair": "Pd–Pd", "distance_Å": 8.02, "neighbours": 2, "spins": "parallel", "J_meV": -0.15}]}, "ground_state": {"method": "r²SCAN", "program": "dft", "energy_above_hull_meV_per_atom": 53, "magnetic_order": "antiferromagnetic", "kind_of_order_is_decided_in_this_method": false}, "notes_on_the_results": {"notes": ["Some of its fitted couplings may be false, so none of these values can be relied on.", "They are fitted to E = −Σ J e·e over pairs of unit vectors, so a positive J favours parallel spins. There are 7 couplings, out to 8.0 Å, which take in those of longer bonds. The fit has no separate term for one bond within that reach, at 8.02 Å, so its coupling is either missing or taken in by others. The fit misses the energies by 0.00 meV per spin, where those energies span 2.1 meV per spin. One of the orders lies 2.1 meV per spin below the calculated order.", "All of one atom's couplings add up to: Pd −2.65 meV. In such a sum each counts as positive where it favours this order. In the model, parallel spins lie 1.5 meV per spin below this order, with the structure held.", "Cooled in UppASD, the model ends in a spiral or canted state, 2.2 meV per spin below this order. In that state the Pd–Pd pairs at 5.50 Å that are parallel in this order have a mean cosine of −0.94, and the Pd–Pd pairs at 5.94 Å that are opposed in this order have a mean cosine of +0.12.", "In a classical Monte Carlo (UppASD) the cooled state orders at 3.8 K, against 6.9 K in mean field. Since that state isn't the collinear order that was calculated, neither of its temperatures is given as a value.", "The fit has strong couplings of opposite signs at about 8.0 Å. They may stand in for a longer bond that it lacks, in which case its ordering temperature and magnons may be far off.", "The remaining notes are on the crystal's structure and ground state.", "The crystal's relaxation began in space group P-31c with 18 atoms in the primitive cell, and didn't keep that symmetry.", "The magnetic order is undecided, since the states that were compared may fill their orbitals differently.", "Against the structure on which the magnetic orders were first compared, the lowest one's relaxation strains the crystal by up to 2.4% and shifts atoms by up to 0.12 Å.", "Without a U, the gap in r²SCAN of a compound with moments on an open d shell can be several times too narrow."]}, "run_times": {"this_property": ["r²SCAN single point, 15 runs (spin-polarised): from 18 s (36 atoms, 54 k-points) to 68 s (72 atoms, 24 k-points) on 16 vCPUs (AMD EPYC), summing to 10 min.", "UppASD, classical Heisenberg Monte Carlo temperature scan with the model's ground state (4 spins and 32 couplings per cell, supercells of some thousands of spins): 26 s on 16 vCPUs (AMD EPYC).", "Together these used 2.8 vCPU-hours."]}}